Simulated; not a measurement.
{"formula": "C8H7BrN2", "space_group": "P2_1/c", "property": "orbital make-up of the electronic states", "method": {"name": "r²SCAN+rVV10, with Löwdin's projections of the states", "program": "our DFT code", "known_error": "In our tests on 61 crystals, our DFT code and VASP agreed within 0.05 eV on a centre and 1 point on a share nine times in ten, but another choice of orbitals often changes a share by 10 to 60% of itself, and typically moves a centre by 0.1 eV, or by 0.3 for an early metal's d and 0.7 for a metal's p."}, "notes": ["Our DFT code projects the states on free atoms' orbitals, made orthogonal by Löwdin's method, and our own script averages over energy, so counts and shares are approximate.", "A shell's centre is the mean energy of the middle 80% of its filled states, over all its element's atoms, and its marks are the means around their 10% and 90% points. Its count includes its share of the bonds, so a formally empty shell has one too.", "Energies are from the valence-band top, and states are counted down to −12 eV. A shell may have gaps between its marks, so its centre is a mean and needn't be a level. Weight in a distant band can pull a mark far out, and the centre too.", "The shares of the highest filled and the lowest empty state are means over any states that are degenerate with them. Those within 0.3 eV can differ, since a flatter band nearby can outweigh that state.", "The rest of the states lies in shells that aren't named, such as most elements' outer s, or in no orbital, as between the atoms.", "These states are calculated without spin–orbit coupling, which would split Br 4p.", "The remaining notes are on the crystal's structure and ground state.", "In a crystal of molecules, the gap in r²SCAN+rVV10 was typically 35 to 45% narrower than by G₀W₀ in our tests."], "caution": "Some of these results are doubtful; see the notes after them.", "structure": {"cell": {"a": 3.863, "b": 17.733, "c": 11.13, "beta": 90.51}, "sites": [["C", "4e", 0.0602, 0.1524, 0.048], ["C", "4e", 0.0782, 0.6492, 0.6998], ["C", "4e", 0.0922, 0.0914, 0.8559], ["C", "4e", 0.1147, 0.7126, 0.5069], ["C", "4e", 0.1633, 0.0918, 0.9804], ["C", "4e", 0.3537, 0.7266, 0.1619], ["C", "4e", 0.3879, 0.6863, 0.0567], ["C", "4e", 0.4457, 0.1116, 0.4603], ["H", "4e", 0.1084, 0.1544, 0.1439], ["H", "4e", 0.1363, 0.6535, 0.795], ["H", "4e", 0.2573, 0.1146, 0.5326], ["H", "4e", 0.2975, 0.045, 0.0223], ["H", "4e", 0.3123, 0.0929, 0.3788], ["H", "4e", 0.3624, 0.569, 0.0141], ["H", "4e", 0.4355, 0.7169, 0.2534], ["N", "4e", 0.1802, 0.7085, 0.6307], ["N", "4e", 0.2413, 0.7237, 0.9619], ["Br", "4e", 0.2401, 0.0092, 0.7607]], "relaxed_in": "r²SCAN+rVV10", "starting_structure": "a measured one from the Crystallography Open Database"}, "values": {"filled_shells": {"C 2p": {"electrons_per_atom": 2.7, "centre_eV": -5.22, "lower_mark_eV": -9.5, "upper_mark_eV": -0.9}, "H 1s": {"electrons_per_atom": 0.7, "centre_eV": -5.92, "lower_mark_eV": -9.8, "upper_mark_eV": -3.9}, "N 2p": {"electrons_per_atom": 3.4, "centre_eV": -4.84, "lower_mark_eV": -10.2, "upper_mark_eV": -1.1}, "Br 4p": {"electrons_per_atom": 5.0, "centre_eV": -2.86, "lower_mark_eV": -5.8, "upper_mark_eV": -1.4}}, "shares_within_0.3_eV_of_the_valence_band_top_percent": {"C 2p": 78, "N 2p": 18, "Br 4p": 3, "H 1s": 1, "the rest": 1}, "shares_within_0.3_eV_of_the_conduction_band_bottom_percent": {"C 2p": 77, "N 2p": 14, "H 1s": 2, "Br 4p": 1, "the rest": 7}, "shares_of_the_highest_filled_state_percent": {"C 2p": 78, "N 2p": 16, "Br 4p": 4, "H 1s": 1, "the rest": 1}, "shares_of_the_lowest_empty_state_percent": {"C 2p": 73, "N 2p": 17, "H 1s": 2, "Br 4p": 1, "the rest": 8}}, "ground_state": {"method": "r²SCAN+rVV10", "program": "our DFT code", "energy_above_hull_meV_per_atom": 285, "magnetic_order": "none"}, "notes_on_the_results": {"notes": ["What a shell has below the lowest energy that is counted, as in the 2s bands of N, O and F, is left out, so its count can be short. That limit may run through a band here, so the marks and centres of N 2p may depend on it."]}, "run_times": {"this_property": ["Our DFT code, r²SCAN+rVV10 single point with density of states (72 atoms, 63 k-points, 280-point k-mesh for the density of states): 2.2 min on 16 vCPUs (AMD EPYC)."]}}